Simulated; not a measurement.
{"formula": "YCd4O(BO3)3", "space_group": "Cm", "property": "Raman spectrum", "method": {"name": "harmonic modes at Γ, from force constants, Born charges and Raman tensors by perturbation theory in r²SCAN, with Placzek's formula for a powder's areas at 532 nm and 300 K, off resonance", "program": "The DFT code, with our own scripts for the modes, their symmetries and their areas", "known_error": "In our tests on 40 insulators, half of 110 measured Raman lines were met within 1.4%, and nine in ten within 7%; the line of largest area was the one that is measured strongest in 8 of 10 crystals (whose spectra we took from memory), and no efficiency was set against a measured one."}, "notes": ["Strongest means of largest area. Widths aren't calculated, and a narrow line may stand taller.", "Only a few kinds of bond are examined in naming a mode's motion, so it may also stretch others.", "Stability away from Γ wasn't calculated.", "The remaining notes are on the crystal's structure and ground state.", "The gap in r²SCAN is typically 20 to 30% too narrow, by our tests."], "caution": "Some of these results are doubtful; see the notes after them.", "structure": {"cell": {"a": 7.924, "b": 15.726, "c": 3.491, "beta": 99.99}, "sites": [["Y", "2a", 0.0006, 0, -0.0041], ["Cd", "4b", 0.1401, 0.3882, 0.3351], ["Cd", "4b", 0.2615, 0.184, 0.6337], ["B", "2a", 0.3693, 0, 0.7062], ["B", "4b", 0.4513, 0.3039, 0.0868], ["O", "2a", 0.195, 0, 0.5832], ["O", "2a", 0.8236, 0, 0.4231], ["O", "4b", 0.0879, 0.1417, 0.0681], ["O", "4b", 0.2901, 0.324, 0.8919], ["O", "4b", 0.4556, 0.0763, 0.7671], ["O", "4b", 0.476, 0.2323, 0.3129]], "relaxed_in": "r²SCAN", "starting_structure": "a measured one from the Crystallography Open Database"}, "values": {"lines_allowed_by_symmetry": 51, "strongest_line_cm-1": 208, "strongest_line_percent_of_area": 8, "strongest_line_efficiency_1e-9_per_cm_per_sr": 12, "total_efficiency_1e-9_per_cm_per_sr": 150, "lines": [{"frequency_cm-1": 11, "symmetry": "A″", "area_percent_of_strongest": null, "kinetic_energy_and_motion": "O 52%, Cd 33%"}, {"frequency_cm-1": 67, "symmetry": "A′", "area_percent_of_strongest": 58, "kinetic_energy_and_motion": "Cd 79%, O 20%"}, {"frequency_cm-1": 74, "symmetry": "A″", "area_percent_of_strongest": 22, "kinetic_energy_and_motion": "Cd 88%"}, {"frequency_cm-1": 83, "symmetry": "A′", "area_percent_of_strongest": 86, "kinetic_energy_and_motion": "Cd 81%"}, {"frequency_cm-1": 85, "symmetry": "A″", "area_percent_of_strongest": 11, "kinetic_energy_and_motion": "Cd 92%"}, {"frequency_cm-1": 100, "symmetry": "A′", "area_percent_of_strongest": 20, "kinetic_energy_and_motion": "Y 66%, Cd 20%"}, {"frequency_cm-1": 104, "symmetry": "A″", "area_percent_of_strongest": 7, "kinetic_energy_and_motion": "Cd 84%"}, {"frequency_cm-1": 123, "symmetry": "A′", "area_percent_of_strongest": 42, "kinetic_energy_and_motion": "Cd 57%, Y 21%, O 19%"}, {"frequency_cm-1": 125, "symmetry": "A″", "area_percent_of_strongest": 1, "kinetic_energy_and_motion": "Cd 89%"}, {"frequency_cm-1": 129, "symmetry": "A′", "area_percent_of_strongest": 44, "kinetic_energy_and_motion": "Cd 60%, O 34%"}, {"frequency_cm-1": 139, "symmetry": "A″", "area_percent_of_strongest": 7, "kinetic_energy_and_motion": "O 51%, Cd 31%, Y 16%"}, {"frequency_cm-1": 175, "symmetry": "A″", "area_percent_of_strongest": 23, "kinetic_energy_and_motion": "Cd 50%, O 39%"}, {"frequency_cm-1": 178, "symmetry": "A′", "area_percent_of_strongest": 61, "kinetic_energy_and_motion": "Cd 62%, O 32%"}, {"frequency_cm-1": 192, "symmetry": "A′", "area_percent_of_strongest": 15, "kinetic_energy_and_motion": "Cd 49%, Y 31%, O 18%"}, {"frequency_cm-1": 198, "symmetry": "A″", "area_percent_of_strongest": 35, "kinetic_energy_and_motion": "O 51%, Cd 25%, Y 17%"}, {"frequency_cm-1": 208, "symmetry": "A′", "area_percent_of_strongest": 100, "kinetic_energy_and_motion": "O 77%; shifts BO₃ groups"}, {"frequency_cm-1": 210, "symmetry": "A″", "area_percent_of_strongest": 40, "kinetic_energy_and_motion": "O 72%; shifts BO₃ groups"}, {"frequency_cm-1": 217, "symmetry": "A′", "area_percent_of_strongest": 50, "kinetic_energy_and_motion": "O 72%, Cd 19%; shifts BO₃ groups"}, {"frequency_cm-1": 230, "symmetry": "A′", "area_percent_of_strongest": 58, "kinetic_energy_and_motion": "O 72%, Cd 16%; stretches Cd–O"}, {"frequency_cm-1": 236, "symmetry": "A″", "area_percent_of_strongest": 28, "kinetic_energy_and_motion": "O 86%; turns BO₃ groups"}, {"frequency_cm-1": 251, "symmetry": "A′", "area_percent_of_strongest": 17, "kinetic_energy_and_motion": "O 77%; stretches Cd–O"}, {"frequency_cm-1": 256, "symmetry": "A″", "area_percent_of_strongest": 10, "kinetic_energy_and_motion": "O 79%"}, {"frequency_cm-1": 275, "symmetry": "A′", "area_percent_of_strongest": 20, "kinetic_energy_and_motion": "O 77%; shifts BO₃ groups"}, {"frequency_cm-1": 275, "symmetry": "A″", "area_percent_of_strongest": 19, "kinetic_energy_and_motion": "O 86%; turns BO₃ groups"}, {"frequency_cm-1": 299, "symmetry": "A′", "area_percent_of_strongest": 19, "kinetic_energy_and_motion": "O 79%; stretches Cd–O"}, {"frequency_cm-1": 304, "symmetry": "A″", "area_percent_of_strongest": 7, "kinetic_energy_and_motion": "O 81%; shifts BO₃ groups"}, {"frequency_cm-1": 311, "symmetry": "A′", "area_percent_of_strongest": 26, "kinetic_energy_and_motion": "O 76%, Y 17%; stretches Y–O"}, {"frequency_cm-1": 314, "symmetry": "A″", "area_percent_of_strongest": 16, "kinetic_energy_and_motion": "O 84%; stretches Cd–O"}, {"frequency_cm-1": 319, "symmetry": "A″", "area_percent_of_strongest": 18, "kinetic_energy_and_motion": "O 89%; turns BO₃ groups"}, {"frequency_cm-1": 344, "symmetry": "A′", "area_percent_of_strongest": 78, "kinetic_energy_and_motion": "O 92%; turns BO₃ groups"}, {"frequency_cm-1": 380, "symmetry": "A′", "area_percent_of_strongest": 65, "kinetic_energy_and_motion": "O 93%; stretches Y–O"}, {"frequency_cm-1": 381, "symmetry": "A″", "area_percent_of_strongest": 25, "kinetic_energy_and_motion": "O 94%; stretches Cd–O"}, {"frequency_cm-1": 465, "symmetry": "A′", "area_percent_of_strongest": 18, "kinetic_energy_and_motion": "O 94%; stretches Cd–O and Y–O"}, {"frequency_cm-1": 578, "symmetry": "A″", "area_percent_of_strongest": 2, "kinetic_energy_and_motion": "O 91%; bends BO₃ groups"}, {"frequency_cm-1": 584, "symmetry": "A′", "area_percent_of_strongest": 8, "kinetic_energy_and_motion": "O 91%; bends BO₃ groups"}, {"frequency_cm-1": 591, "symmetry": "A″", "area_percent_of_strongest": "<1", "kinetic_energy_and_motion": "O 90%; bends BO₃ groups"}, {"frequency_cm-1": 602, "symmetry": "A′", "area_percent_of_strongest": 8, "kinetic_energy_and_motion": "O 89%; bends BO₃ groups"}, {"frequency_cm-1": 615, "symmetry": "A″", "area_percent_of_strongest": 8, "kinetic_energy_and_motion": "O 91%; bends BO₃ groups"}, {"frequency_cm-1": 621, "symmetry": "A′", "area_percent_of_strongest": 6, "kinetic_energy_and_motion": "O 91%; bends BO₃ groups"}, {"frequency_cm-1": 716, "symmetry": "A″", "area_percent_of_strongest": 4, "kinetic_energy_and_motion": "B 77%, O 22%; bends BO₃ groups"}, {"frequency_cm-1": 718, "symmetry": "A′", "area_percent_of_strongest": 5, "kinetic_energy_and_motion": "B 76%, O 24%; bends BO₃ groups"}, {"frequency_cm-1": 725, "symmetry": "A′", "area_percent_of_strongest": 1, "kinetic_energy_and_motion": "B 78%, O 22%; bends BO₃ groups"}, {"frequency_cm-1": 925, "symmetry": "A″", "area_percent_of_strongest": 7, "kinetic_energy_and_motion": "O 99%; stretches B–O symmetrically"}, {"frequency_cm-1": 929, "symmetry": "A′", "area_percent_of_strongest": 81, "kinetic_energy_and_motion": "O 99%; stretches B–O symmetrically"}, {"frequency_cm-1": 947, "symmetry": "A′", "area_percent_of_strongest": 61, "kinetic_energy_and_motion": "O 99%; stretches B–O symmetrically"}, {"frequency_cm-1": 1223, "symmetry": "A′", "area_percent_of_strongest": 23, "kinetic_energy_and_motion": "B 74%, O 26%; stretches B–O antisymmetrically"}, {"frequency_cm-1": 1232, "symmetry": "A″", "area_percent_of_strongest": 5, "kinetic_energy_and_motion": "B 75%, O 25%; stretches B–O antisymmetrically"}, {"frequency_cm-1": 1253, "symmetry": "A′", "area_percent_of_strongest": 7, "kinetic_energy_and_motion": "B 74%, O 26%; stretches B–O antisymmetrically"}, {"frequency_cm-1": 1267, "symmetry": "A″", "area_percent_of_strongest": 6, "kinetic_energy_and_motion": "B 74%, O 26%; stretches B–O antisymmetrically"}, {"frequency_cm-1": 1303, "symmetry": "A′", "area_percent_of_strongest": 20, "kinetic_energy_and_motion": "B 71%, O 28%; stretches B–O antisymmetrically"}, {"frequency_cm-1": 1339, "symmetry": "A″", "area_percent_of_strongest": 4, "kinetic_energy_and_motion": "B 70%, O 30%; stretches B–O antisymmetrically"}], "optical_modes_by_where_symmetry_allows_them": {"Raman and infrared": "27A′ + 24A″"}, "mean_electronic_permittivity": 3.57}, "ground_state": {"method": "r²SCAN", "program": "dft", "energy_above_hull_meV_per_atom": 5, "magnetic_order": "none"}, "notes_on_the_results": {"notes": ["Its lines under 50 cm⁻¹ aren't counted among the strongest, in the shares or in the efficiencies. They lie close to the laser's own line, and their areas go nearly as the inverse square of an unsure frequency. As calculated, and in percent of the strongest line above 50 cm⁻¹, the area is 1989 at 11 cm⁻¹.", "The line at 83 cm⁻¹ is 86% as strong as the strongest, so a small error could make them change places.", "In the vibration at 208 cm⁻¹, with the largest move of an atom taken as 0.1 Å, the first-order changes of length include −0.01 to +0.02 Å for Y–O (2.22 to 2.34 Å long, and changing most at 2.34) and −0.07 to +0.10 Å for Cd–O (2.27 to 2.69 Å long, and changing most at 2.34).", "For the three strongest lines above 50 cm⁻¹, the sites with at least 15% of the kinetic energy are: O5 (62%) in the A′ line at 208 cm⁻¹; Cd2 (61%) and Cd1 (20%) in the A′ line at 83 cm⁻¹; O3 (33%), O6 (32%) and O4 (31%) in the A′ line at 929 cm⁻¹. An element's sites are numbered in the structure's order.", "With a least direct gap of only 2.81 eV in r²SCAN, the Raman strengths are rough, and in our test a gap of 1.2 eV gave ZnO the wrong strongest line. They grow fast as a gap narrows, so any error in the gap shows in them, and a laser of 2.33 eV that is near the real gap, or above it, gives other strengths, by resonance.", "The lowest frequency is too near zero to tell whether the crystal would distort, since for such a vibration a real one under 20 cm⁻¹ can't be told from an imaginary one.", "The polar mode at 11 cm⁻¹ is so soft that a small error in the forces would move it far.", "Polar modes are given at their transverse frequencies, with only the Raman area that is scattered within about 15 cm⁻¹ of those. Their longitudinal and oblique waves scatter at other frequencies, up to 1351 cm⁻¹, and are left out of the lines, the total and the shares."]}, "run_times": {"this_property": ["r²SCAN DFPT Γ-point phonons, permittivity and Born charges with their ground state (18 atoms, 81 k-points, further k-points of its own for the field's response): 50 s on 16 vCPUs (AMD EPYC).", "r²SCAN DFPT Raman tensors and χ⁽²⁾ with their ground state (18 atoms, 63 k-points, further k-points of its own for the field's response): 2.0 min on 16 vCPUs (AMD EPYC).", "Together these used 46 vCPU-minutes."]}}